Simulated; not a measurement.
{"formula": "Y2SbSe", "space_group": "Pmmn", "property": "optical response and colour of a metal", "method": {"name": "r²SCAN+rVV10", "program": "dft", "known_error": "In our tests on 21 metals, its reflectance near 633 nm missed the measured one by 4 percentage points in the median, but by 19 to 28 in copper, TiN and AuAl₂, and in an earlier test by 38 in VN."}, "notes": ["The spectrum is that of independent particles, without local fields or spin–orbit coupling. The free electrons' damping isn't calculated, but taken as 0.1 eV. The transitions between bands are smeared by 0.1 eV, and their lifetimes, which would smooth peaks and dips, are left out.", "A reflectance is a flat surface's at normal incidence, and the colour is that of its mirror reflection in daylight. They and ε are means over polarisations. The film is free-standing and has that mean ε, and the sunlight is AM1.5G. The sphere is far smaller than the wavelength, and a value for a range is a mean over photon energy.", "The lowest plasmon is taken as the first energy at which ε₁ rises through zero with an ε₂ under 2, or under 5 if that zero is sharp. The strongest peak of energy loss can lie far higher. Over 8 eV ε₁ often grazes zero, so the plasmon can be many eV wide, and another zero could have counted. Its energy hasn't been tested against measurement."], "structure": {"origin_choice": 2, "cell": {"a": 4.219, "b": 5.986, "c": 8.43}, "sites": [["Y", "2a", 0.25, 0.25, 0.1169], ["Y", "2a", 0.25, 0.25, 0.6333], ["Sb", "2b", 0.25, 0.75, 0.6274], ["Se", "2b", 0.25, 0.75, 0.1217]], "relaxed_in": "r²SCAN+rVV10", "starting_structure": "a calculated one from the Alexandria database"}, "values": {"unscreened_plasma_energy_of_free_electrons_eV": 4.31, "least_unscreened_plasma_energy_over_polarisations_eV": 3.8, "polarisation_of_plasmon_and_onset": "along b", "lowest_plasmon_eV": 15.54, "interband_onset_eV": null, "reflectance_percent": {"450 nm": 33, "550 nm": 28, "633 nm": 23, "650 nm": 22}, "permittivity_at_633_nm": {"ε1": 5.5, "ε2": 4.1}, "interband_ε2": {"0.5 eV": 13, "0.75 eV": 3.5, "1 eV": 1.8, "1.25 eV": 1.8, "1.5 eV": 2.1, "2 eV": 4.0, "3 eV": 8.6, "5 eV": 8.0}, "colour_CIELAB": {"L*": 59, "a*": -3, "b*": -8, "C*": 9}, "sunlight_absorbed_by_an_opaque_piece_percent": 57, "daylight_through_a_10_nm_film_percent": 55, "width_of_hyperbolic_range_eV": 0.0, "absorption_of_a_small_sphere_in_water_um2_per_um3": {"400 to 700 nm": 12, "700 to 1350 nm": 19}, "mean_interband_ε2_from_800_to_2500_nm": 3.3}, "ground_state": {"method": "r²SCAN+rVV10", "program": "dft", "energy_above_hull_meV_per_atom": 9, "magnetic_order": "none"}, "notes_on_the_results": {"notes": ["The free electrons' plasma energy is 4.31 eV (4.4 along a, 4.7 along b and 3.8 along c). The plasmon is given for light polarised along b, where the crystal conducts best. That polarisation's ε₁ first rises through zero at 1.45 eV, but with an ε₂ of 2.9 that is too damped to count as a plasmon. With such a loss a zero counts only if its width is under a fifth of its energy, and this one's width is 0.42 eV. The lowest zero that is sharp, or has little loss, is the plasmon at 15.54 eV. By axis, the lowest plasmons are: 1.47 eV along a, none under 8 eV (a zero at 1.45 eV is too damped) along b and 1.46 eV along c.", "Up to 8 eV, the mean ε₂ of the transitions between bands has a local peak of 8.9 at 3.1 eV. For light polarised along b, the ε₂ of the transitions between bands is already over 1 at 0.3 eV, the lowest energy that is looked at, so no onset is given. A clear window, in which it stays under 1 just above the plasmon, is looked for only where the plasmon lies under 5 eV.", "At 633 nm, depending on the polarisation, it reflects 21% along a, 23% along b and 24% along c, a contrast of 2 points by the unrounded values.", "Between 0.5 and 5 eV, a small sphere of it in water absorbs with its most prominent peak at 1.29 eV, where its cross-section for each volume is 50 μm² per μm³ and ε is −3.5 + 2.5i for the polarisation that absorbs most. The sphere's plasmon needs ε₁ near −3.5 and a small ε₂.", "From 5.95 eV to 6.70 eV, ε₁ is negative for one polarisation and positive for another. But to count as hyperbolic it has to be larger in size than ε₂ in both, and no such range is 0.05 eV wide. Within that stretch it comes nearest at 6.36 eV, where ε is −1.2 + 7.9i along a, −0.03 + 6.9i along b and 1.0 + 6.9i along c."]}, "run_times": {"this_property": ["r²SCAN+rVV10 single point with independent-particle optics (8 atoms, 280 k-points, 79 empty bands): 35 min on 4 vCPUs (AMD EPYC)."]}}